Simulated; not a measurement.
{"formula": "Cu2AuGeS4", "space_group": "I-42m", "property": "Bader charges", "method": {"name": "r²SCAN, with Bader's analysis of the density", "program": "our DFT code", "known_error": "In our tests on over 100 crystals, our DFT code's and VASP's mean charges of an element differed by 0.01 e in the median, and by about 0.3 e at most, in perchlorates, where our DFT code's match a calculation with all the electrons."}, "notes": ["A Bader charge is not an oxidation state: in a salt it's usually smaller, and in an alloy it also counts how the atoms share the space.", "Our own script averages the atoms' charges, and gives any maximum of the density on a bond between two like atoms of a non-metal or metalloid to those atoms.", "Electrons between the atoms, as in an electride, count as an atom's unless the density has a maximum there.", "The values leave out spin–orbit coupling."], "structure": {"cell": {"a": 5.439, "c": 10.354}, "sites": [["Cu", "4d", 0, 0.5, 0.25], ["Au", "2a", 0, 0, 0], ["Ge", "2b", 0, 0, 0.5], ["S", "8i", 0.2328, 0.2328, 0.3683]], "relaxed_in": "r²SCAN", "starting_structure": "a calculated one from the Alexandria database"}, "values": {"mean_charges_e": {"Cu": 0.6, "Au": 0.24, "Ge": 1.34, "S": -0.7}, "mean_basin_volumes_Å3": {"Cu": 13.3, "Au": 23.3, "Ge": 13.4, "S": 22.5}}, "ground_state": {"method": "r²SCAN", "program": "our DFT code", "energy_above_hull_meV_per_atom": 66, "magnetic_order": "none"}, "run_times": {"this_property": ["Our DFT code, r²SCAN single point with Bader charges (8 atoms, 600 k-points): 20 s on 4 vCPUs (AMD EPYC)."]}}